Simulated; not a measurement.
{"reaction": "[Sn(NH2)2]2 → 2 Sn(NH2)2", "what": "Splitting the dimer of diamidotin, in the gas", "ligands": {"NH2": "amido"}, "about": "Each species is calculated as one uncharged molecule in vacuum, in its lowest form found, whatever its form in a real solid, liquid or vapour. Molecules are chosen to fill series, and some have never been made.", "series": ["Splitting the dimer of M(NH2)2, in the gas", "Splitting the dimer of SnZ2, in the gas"], "method": {"program": "The DFT code, in Gaussian basis sets, with all electrons and scalar relativity (X2C).", "structures": "Shapes, conformers and spins were searched with the learned potential OrbMol-v2. The lowest few of each spin were then relaxed in PBE0-D3(BJ), which also gave the harmonic vibrations. That used x2c-TZVPPall on C and H, and the energies' basis on other atoms.", "energies": "Single points on those structures, each with a search for lower electronic states, in x2c-TZVPPall (quadruple zeta from K on) with added diffuse functions, and with no counterpoise correction. Open shells are unrestricted, and so is a singlet where that lowers it. Each species has the spin that is lowest in ωB97M-V, which is the main method. ωB97M(2) is a double hybrid.", "CCSD(T)": "On restricted Hartree–Fock orbitals, in x2c-TZVPPall, plus MP2's change on going to x2c-QZVPPall with added diffuse functions. Hf to Hg instead have cc-pwCVTZ-PP and cc-pwCVQZ-PP, with core potentials. The valence is correlated, with any shells just under it, and the rest is frozen. It isn't extrapolated to a complete basis.", "thermal_terms": "An ideal gas at 1 bar, of rigid rotors with PBE0-D3(BJ)'s unscaled harmonic vibrations. The entropy of modes under about 100 cm⁻¹ is damped by Grimme's formula. Only one conformer counts, so entropies and free energies of floppy molecules are rough. All the methods share these terms, and the spin–orbit shift.", "charges_and_bond_orders": "Intrinsic charges and spin populations come from the DFT code's own form of intrinsic atomic orbitals, and bond orders are Wiberg–Mayer indices in similar orbitals.", "spin_orbit_coupling": "Its shift is that of self-consistent two-component PBE0, in a triple-zeta basis with spin–orbit core potentials on heavy atoms. A light degenerate radical has its first-order lowering instead, and a free F, Cl or Br atom has its hydride's shift plus that lowering (an atom's from the DFT code's built-in PBE atom)."}, "check_against_measurements": "This reaction counts as unchecked, as the check had too few cases like it. On 20 measured enthalpies of splitting dimers (halides of Li, Na, K, Al, Ga, In, Sn and Fe, and Al2Me6), ωB97M-V is off by a mean of 5 kJ/mol (3.1%), and passes the marks that were set beforehand.", "check_of_the_search": "Of 139 random reactions that were searched again, with 2.5 times the effort and other random starts, 0 of 263 species and 2 of 32 saddles came out over 4 kJ/mol lower. The largest fall in a barrier was 41 kJ/mol (13%). The reaction enthalpies moved by a mean of 0.1 kJ/mol (0.04%). That leaves out 1 whose repeat hadn't ended.", "products_less_reactants": {"enthalpy_at_298_K_kJ_per_mol": {"ωB97M-V": 137.4, "PBE0-D3(BJ)": 139.9, "r²SCAN-D4": 140.8, "ωB97M(2)": 139.3, "CCSD(T)": 142.5}, "agreement": "The 5 values agree on its sign. They span 5 kJ/mol, or 4% of ωB97M-V's.", "its_parts_kJ_per_mol": {"ωB97M-V electronic energy": 148.3, "spin–orbit shift": -0.1, "PBE0-D3(BJ) zero-point energy": -15.2, "heating to 298 K": 4.5}, "PBE0-D3(BJ)_entropy_at_298_K_J_per_mol_K": 195, "ωB97M-V_Gibbs_energy_at_1_bar_kJ_per_mol": {"298 K": 79, "500 K": 38, "700 K": -2}, "D3(BJ)_dispersion's_part_of_PBE0's_value_kJ_per_mol": 17.2}, "ceilings_on_the_rate": {"method": "A rough ceiling, as no path was searched: the equilibrium constant, times the rate at which the two products would rejoin if every collision of hard spheres 5 Å across did so, and at most kT/h. A barrier to rejoining, a change of spin or the need to line up makes the real rate lower, perhaps by powers of ten. It's the forward rate alone, in the high-pressure limit, so a small molecule at a reactor's pressure can be far slower, and a surface far faster. The rates aren't checked against measurements, and an error of 10 kJ/mol changes one 8-fold at 300 °C. The methods share their entropies, whose error can be tenfold too, and isn't in the spread.", "200 °C": {"log10_of_the_rate_per_s": {"ωB97M-V": 4.5, "PBE0-D3(BJ)": 4.2, "r²SCAN-D4": 4.1, "ωB97M(2)": 4.3, "CCSD(T)": 3.9}, "spread_across_methods_in_powers_of_ten": 0.6, "in_ωB97M-V": {"set_by": "the products' parting", "ΔH_kJ_per_mol": 137, "log10_of_the_prefactor_of_exp(−ΔH/RT)_per_s": 19.6}}, "300 °C": {"log10_of_the_rate_per_s": {"ωB97M-V": 7.1, "PBE0-D3(BJ)": 6.9, "r²SCAN-D4": 6.8, "ωB97M(2)": 7.0, "CCSD(T)": 6.7}, "spread_across_methods_in_powers_of_ten": 0.5, "in_ωB97M-V": {"set_by": "the products' parting", "ΔH_kJ_per_mol": 136, "log10_of_the_prefactor_of_exp(−ΔH/RT)_per_s": 19.6}}, "400 °C": {"log10_of_the_rate_per_s": {"ωB97M-V": 9.0, "PBE0-D3(BJ)": 8.8, "r²SCAN-D4": 8.7, "ωB97M(2)": 8.9, "CCSD(T)": 8.6}, "spread_across_methods_in_powers_of_ten": 0.4, "in_ωB97M-V": {"set_by": "the products' parting", "ΔH_kJ_per_mol": 136, "log10_of_the_prefactor_of_exp(−ΔH/RT)_per_s": 19.5}}}, "species": [{"species": "[Sn(NH2)2]2", "name": "diamidotin dimer", "formula": "H8N4Sn2", "spin": "singlet", "starts_relaxed": {"by the learned potential": 64, "by DFT, until clearly higher": 2}, "in_PBE0-D3(BJ)": {"bonds_to_the_centre": [{"ligand": "NH2", "count": 2, "distances_Å": {"Sn–N": 2.069}, "bond_order": 0.89, "relaxed_force_constant_N_per_m": 186, "ligand's_intrinsic_charge_e": -0.42}, {"ligand": "NH2", "count": 2, "binds": "bridging", "distances_Å": {"Sn–N": [2.234, 2.251]}, "sum_of_those_bonds'_orders": 1.15, "ligand's_intrinsic_charge_e": -0.29}], "angles_degrees": {"N–Sn–N": [78, 88, 91]}, "distance_between_the_centres_Å": 3.486, "bond_order_between_the_centres": 0.04, "centre's_charge_e": {"intrinsic": 0.71, "Bader": 1.15}, "dipole_moment_D": 0.66, "highest_filled_level_eV": -5.71, "orbital_gap_eV": 4.73, "zero_point_energy_kJ_per_mol": 272.7, "entropy_at_298_K_J_per_mol_K": 429, "strongest_harmonic_infrared_bands_[cm⁻¹,km/mol]": [[396, 162], [448, 122], [508, 123], [829, 151], [1552, 115]], "atoms_Å": "Sn 0.000 0.000 0.000; N -0.804 -1.693 -0.877; H -0.295 -2.562 -0.777; H -1.070 -1.596 -1.847; N 1.660 -1.191 0.903; H 1.888 -2.005 0.340; H 2.521 -0.672 1.030; Sn 0.716 -1.947 2.801; N 0.053 -3.590 1.735; H -0.779 -3.480 1.169; H -0.035 -4.447 2.261; N -0.906 -0.666 1.949; H -1.731 -1.214 1.722; H -1.209 0.082 2.562"}}, {"species": "Sn(NH2)2", "name": "diamidotin", "formula": "H4N2Sn", "spin": "singlet", "spins_tried": ["singlet", "triplet"], "starts_relaxed": {"by the learned potential": 38, "by DFT, until clearly higher": 6}, "in_PBE0-D3(BJ)": {"bonds_to_the_centre": [{"ligand": "NH2", "count": 2, "distances_Å": {"Sn–N": 2.021}, "bond_order": 1.02, "relaxed_force_constant_N_per_m": 298, "ligand's_intrinsic_charge_e": -0.38}], "angles_degrees": {"N–Sn–N": [94]}, "centre's_charge_e": {"intrinsic": 0.75, "Bader": 1.15}, "dipole_moment_D": 0.47, "highest_filled_level_eV": -6.72, "orbital_gap_eV": 5.46, "zero_point_energy_kJ_per_mol": 128.7, "entropy_at_298_K_J_per_mol_K": 312, "strongest_harmonic_infrared_bands_[cm⁻¹,km/mol]": [[247, 343], [582, 60], [603, 124], [700, 50], [3704, 33]], "atoms_Å": "Sn 0.000 0.000 0.000; N -0.736 -0.554 -1.798; H -0.219 -0.453 -2.656; H -1.646 -0.954 -1.968; N -1.660 -0.550 1.013; H -2.493 -0.953 0.612; H -1.749 -0.453 2.011"}}], "notes_on_the_results": {"remarks": ["The dimer is bridged by 2 NH2."]}, "run_times": ["search over shapes, conformers and spins, with the learned potential OrbMol-v2, 2 runs (7 to 14 atoms): 46 to 154 s each on 4 vCPUs (AMD EPYC).", "PBE0-D3(BJ) relaxations and vibrations, in the DFT code (14 atoms): 414 s on 8 vCPUs (AMD EPYC).", "single points in four functionals, with PBE0's charges and bond orders, in the DFT code (14 atoms): 129 s on 8 vCPUs (AMD EPYC).", "PBE0-D3(BJ) relaxations and vibrations, in the DFT code (7 atoms): 410 s on 4 vCPUs (AMD EPYC).", "single points in four functionals, with PBE0's charges and bond orders, in the DFT code (7 atoms): 67 s on 4 vCPUs (AMD EPYC).", "PBE0 single points without and with spin–orbit coupling, in the DFT code, 2 runs (7 to 14 atoms): 7 to 24 s each on 4 vCPUs (AMD EPYC).", "CCSD(T) in a triple-zeta basis, and MP2 in a quadruple-zeta one, in the DFT code (14 atoms): 175 s on 16 vCPUs (AMD EPYC).", "CCSD(T) in a triple-zeta basis, and MP2 in a quadruple-zeta one, in the DFT code (7 atoms): 19 s on 8 vCPUs (AMD EPYC)."]}